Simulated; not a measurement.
{"formula": "Co2MnTe6", "space_group": "C2/m", "property": "plasma frequency and Fermi velocity", "method": {"name": "r²SCAN+rVV10", "program": "The DFT code and BoltzTraP2 26.3.1", "known_error": "In our tests on 28 metals, its plasma frequencies missed the measured ones by 13% in the median and were mostly too high, most of all in the magnets Fe and FeSn, at 1.7 and 2.6 times the measured."}, "notes": ["BoltzTraP2 interpolated the bands from 2018 irreducible k-points. The sums over the Fermi surface are at 300 K, without spin–orbit coupling. The plasma frequency is Drude's, unscreened. All electrons are taken to have one mean free path λ, which isn't calculated. Correlations that make electrons heavier are left out.", "These are the figures of the magnetic order that is given, and can change much with that order.", "The remaining notes are on the crystal's structure and ground state.", "r²SCAN+rVV10 can give a metal moments that are too large, or that the real one lacks, and can choose the wrong order."], "caution": "The crystal's structure or ground state is in some doubt; see the notes after the results.", "structure": {"cell": {"a": 12.409, "b": 3.74, "c": 10.569, "beta": 115.77}, "sites": [["Co", "4i", 0.3373, 0, 0.6696], ["Mn", "2a", 0, 0, 0], ["Te", "4i", 0.0088, 0, 0.2577], ["Te", "4i", 0.3175, 0, 0.4205], ["Te", "4i", 0.3309, 0, 0.9069]], "relaxed_in": "r²SCAN+rVV10", "starting_structure": "a calculated one from the Alexandria database"}, "values": {"plasma_frequency_eV": 2.9, "rms_fermi_velocity_1e5_m_per_s": 4.84, "resistivity_times_mean_free_path_1e-16_ohm_m2": 29.7, "lowest_plasma_frequency_eV": 2.05, "highest_plasma_frequency_eV": 3.91, "resistivity_times_mean_free_path_along_best_axis_1e-16_ohm_m2": 16.6, "resistivity_times_mean_free_path_along_worst_axis_1e-16_ohm_m2": 56.7, "spin_polarisation_of_current_percent": 16}, "ground_state": {"method": "r²SCAN+rVV10", "program": "dft", "energy_above_hull_meV_per_atom": 44, "magnetic_order": "ferromagnetic", "kind_of_order_is_decided_in_this_method": false}, "notes_on_the_results": {"notes": ["The plasma frequency is 3.91 eV along b, 2.39 at 12° from [101] and 2.05 at 2° from [10−1], with a root mean square of 2.90.", "The resistivity times λ is 16.6 × 10⁻¹⁶ Ω m² along b, 43.1 at 6° from [101] and 56.7 at 4° from [10−1], with a harmonic mean of 29.7.", "The mean plasma frequency is 2.21 eV for the majority spin and 1.88 eV for the minority spin, which add in squares. In these sums the two spins have 0.19 and 0.15 states per eV and atom, with root-mean-square velocities of 4.96 and 4.69 × 10⁵ m/s. With one relaxation time, the current's spin polarisation is 16%, in favour of the majority spin.", "The remaining notes are on the crystal's structure and ground state.", "Started from a learned potential's guess instead, DFT relaxes the crystal into another form, with space group C2/m and 23.81 Å³ per atom, which is 14 meV per atom lower, and which the energy above the hull doesn't count.", "The magnetic order is undecided, since the lowest states are too close to rank with confidence."]}, "run_times": {"this_property": ["r²SCAN+rVV10 single point with band energies, 10 runs (9 atoms, 640 k-points, spin-polarised): from 38 s (bands at 111 k-points) to 67 s (bands at 672 k-points) on 16 vCPUs (AMD EPYC), summing to 9.4 min.", "BoltzTraP2, band interpolation and Boltzmann transport, 4 runs (9 atoms, 12 bands): from 5 s (111 irreducible k-points) to 28 s (2,018 irreducible k-points) on 4 vCPUs (AMD EPYC), summing to 47 s.", "Together these used 2.6 vCPU-hours."]}}